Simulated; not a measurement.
{"title": "Electromigration barriers: the Nb adatom on NbSi2(10-11)", "crystal": {"formula": "NbSi2", "structure": "C40", "space group": "P6_222 (180)", "r²SCAN conventional cell's edges in Å, and its angles": [4.794, 4.794, 6.582, 90.0, 90.0, 120.0]}, "face": "A bare cut whose top atoms have shifted to the lowest form that was found within its own cell. The learned potentials PET-MAD and PET-OMat searched each of this plane's 6 cuts for such forms, and DFT relaxed their lowest few. Such a form can have a whole layer shifted, or atoms exchanged. Another cut was the lowest before that search, but in deeper slabs this form lies 0.12 J/m² (about 6% of the plane's surface energy) under it in r²SCAN. The lower one is richer in Si, so their order is that for a stoichiometric bulk's chemical potentials at 300 °C, and can reverse in a bulk that is short of Si. There was no search for a wider reconstruction. It has Si outermost. Of the 5 densest lattice planes that were compared, this had the lowest r²SCAN surface energy, as the mean of an ideal cut's two sides. Those cuts are all between whole layers. A face with only part of its top layer wasn't among them, and can be lower.", "method": "Plane-wave PAW DFT, in a periodic slab of 72 atoms, 8.9 Å thick, with its lowest layers held, about 15 Å of vacuum and a dipole correction, at the perfect crystal's lattice at 0 K, with no spin–orbit coupling or zero-point energy. The learned potential PET-MAD proposed the starting structures, and gives none of the values. Structures and vibrations are r²SCAN's, without spin, with 0.25 eV of Gaussian smearing and k-points about 0.26 Å⁻¹ apart. Energies are single points on an interpolated mesh that is twice as fine, extrapolated from 0.15 eV of smearing to none, each with a search for lower electronic and magnetic states at 0.30 Å⁻¹. PBEsol and RPBE take those structures, scaled to their own volumes of the crystal. The smooth cutoff's middle is 360 eV in r²SCAN and 360 eV in the others. The vibrations of form 2, form 3, form 4, the saddle of hop 16, the saddle of hop 18 and the saddle of hop 19 were run separately, in 18 minutes on an H100, and aren't among its listed runs.", "lab_check": "This method missed its lab check. The main method differed from 11 measured barriers of a metal's own adatom, on faces of Al, Cu, Ir, Rh and W, by 22% on average (9 too high), and gave no value for 1 more. Our limit for passing is 20%. Vacancies, formation energies and compounds' faces are unchecked.", "our_tests": "In r²SCAN, on pure metals, larger slabs moved 47 defects' easiest barriers on average by 5% of their mean size (0.29 eV at most, and 8 by over 10%), their formation energies by 10% (0.22 eV, and 22), and 39 activation energies by 4% (0.28 eV, and 7). Denser k-points moved barriers and activation energies by under 1% on average, and δD's prefactor by up to twofold. Compounds' faces weren't tested so. A search can miss a lower form or route. ", "about": "As this defect travels it carries 1 Nb atom with it. A migration barrier is the highest saddle of the lowest route found on which the defect advances without end, over the lowest form that has the same atoms, which needn't lie on that route. How much it carries depends on its number too, so the activation energy adds its formation energy, with atoms taken from or given to the bulk. That is an effective energy at 300 °C, with the chemical potentials that the bulk's single defects set at the exact composition. δD is its number per area in equilibrium, with its vibrations' entropy, times its diffusion coefficient and an atom's volume, on a terrace with no steps or thermal expansion. Neither δD nor the activation energy is given where it forms for under 0.15 eV in this slab, since a face with so cheap a defect wouldn't stay in this form. Rates are from classical harmonic transition-state theory, with the forms in equilibrium with each other, and are poor for barriers under about 0.15 eV. All methods use r²SCAN's vibrations of all the free atoms, in which any mode under 1.0 THz counts as that, but for a saddle's unstable one. Diffusion is that of a walk on the listed hops. A hop with no prefactor of its own takes that of r²SCAN's limiting one, and a form with no vibrations of its own takes the entropy of r²SCAN's lowest. The walk's count of parallel paths can be threefold off. The temperatures stand for a working chip, an accelerated test and the hottest step in making its wiring, at zero pressure. The current's force isn't calculated here. Lengths are in Å, volumes in Å³, charges in e and moments in μB. Directions have three indices. Bader charges are rough, and are left out where the program found their basins unstable. In r²SCAN the Nb adatom on (10-11) rests at 0 K as Nb on Si's site and Si adatom, which is 0.15 eV lower, and its barrier counts from there.", "search": {"about": "The potential tried the extra atom's hops, alone and in exchange with a neighbour. The defect could have at most two further misplaced atoms or empty sites, within about 5 Å, and no deeper than 1.6 Å. That width left out its displaced neighbours. It sought no saddle over 7 eV. r²SCAN screened the likely hops by single points, and refined the lowest routes by climbing-image elastic bands.", "on the potential": {"forms": 53, "elastic bands": 801}, "in r²SCAN": {"single points": 56, "relaxations": 22, "elastic bands": 29}}, "supercell": [[7.1914, 7.782, 0.0], [-7.1914, 7.782, 0.0], [0.0, 0.0, 24.0]], "top layers of the clean face, in r²SCAN": {"Si": {"mean Bader charge": -0.22}}, "forms, with energies over each method's lowest": [{"form": 1, "energy, eV": {"r²SCAN": 0.0, "PBEsol": 0.0, "RPBE": 0.0}, "in r²SCAN": {"parts": [{"part": "Nb on Si's site", "site's depth under the top": 0.7, "neighbours": {"Si": "1 at 2.61, 1 at 2.69, 1 at 2.72, 1 at 2.85, 1 at 2.86, 1 at 2.88", "Nb": "1 at 2.74, 1 at 3.02"}, "Bader charge": 0.88}, {"part": "Si adatom", "height over the top": -0.18, "straight beneath": "no atom", "neighbours": {"Si": "1 at 2.43, 1 at 2.53, 1 at 2.80, 1 at 2.98, 1 at 3.13", "Nb": "1 at 2.58, 1 at 2.82"}, "Bader charge": -0.25}], "the parts' distances from each other, from an antisite's lattice site": [4.7], "structure": {"elements, in order": "Si21Nb12Si30Nb10", "positions": [[-5.9341, 7.5649, 6.5287], [2.3971, 12.438, 7.0279], [-3.6544, 6.8627, 7.6419], [1.1398, 9.4205, 7.6992], [0.0, 11.6272, 8.3132], [-1.1398, 8.7183, 8.8124], [-3.537, 5.3497, 10.0403], [3.6544, 7.5649, 6.5287], [-2.3972, 12.438, 7.0279], [5.9341, 6.8627, 7.6419], [-3.6545, 9.4205, 7.6992], [2.3971, 3.8452, 8.3132], [-5.9341, 8.7183, 8.8124], [-1.1399, 13.1317, 10.0403], [-1.1398, 7.5649, 6.5287], [0.0, 4.656, 7.0279], [1.1399, 6.8627, 7.6419], [-1.2573, 1.6385, 7.6992], [-2.3971, 3.8452, 8.3132], [3.6544, 8.7183, 8.8124], [1.2573, 5.3497, 10.0403], [-1.1985, 10.177, 6.5], [1.1986, 13.8882, 8.8411], [2.3971, 10.925, 9.4264], [1.1986, 7.9618, 10.0116], [1.1986, 2.395, 6.5], [3.5957, 6.1062, 8.8411], [-2.3972, 10.925, 9.4264], [-3.5957, 7.9618, 10.0116], [3.5957, 10.177, 6.5], [-1.1985, 6.1062, 8.8411], [0.0, 3.143, 9.4264], [5.9928, 7.9618, 10.0116], [0.0067, 10.2303, 10.5076], [1.1571, 12.4456, 11.1659], [-6.0523, 7.1913, 11.2369], [2.3823, 9.3992, 11.8484], [-3.5314, 6.5003, 12.3875], [1.2082, 10.9596, 13.4377], [2.404, 7.9655, 14.061], [-3.3772, 5.0503, 14.7252], [-3.7572, 9.447, 15.4805], [-4.7935, 10.2284, 10.4965], [3.5451, 4.6537, 11.1557], [3.5478, 7.1918, 11.2487], [-2.3837, 9.4191, 11.8035], [-1.179, 14.3288, 12.3896], [-3.5234, 10.9275, 13.3914], [-2.3143, 8.1451, 13.9641], [1.121, 2.593, 14.7455], [-0.0111, 15.8507, 14.0582], [-1.1754, 1.8103, 15.5041], [4.788, 10.2381, 10.5196], [-1.2377, 4.6479, 11.1642], [-1.2612, 7.1775, 11.2139], [-0.0387, 1.6514, 11.8337], [1.2583, 6.4855, 12.4139], [-1.119, 3.2167, 13.5019], [2.5729, -0.5915, 15.2431], [3.3884, 10.4223, 14.771], [1.2251, 5.1806, 14.659], [1.1351, 9.5381, 15.3984], [-1.2089, 13.2592, 14.6178], [-1.1814, 11.6799, 12.3309], [-0.0022, 8.7269, 12.9123], [1.2182, 13.5638, 13.5579], [1.2362, 3.854, 12.3346], [-4.8023, 8.7406, 12.898], [3.6276, 5.7216, 13.5269], [-3.5834, 3.8822, 12.3449], [4.7507, 8.8015, 12.9952], [-1.1624, 5.769, 13.4875], [-1.2525, 10.6608, 14.8703]]}}}, {"form": 2, "energy, eV": {"r²SCAN": 0.03, "PBEsol": 0.06, "RPBE": 0.01}, "in r²SCAN": {"parts": [{"part": "Nb on Si's site", "site's depth under the top": 0.7}, {"part": "Si adatom", "height over the top": -0.15, "straight beneath": "no atom", "neighbours": {"Si": "1 at 2.35, 1 at 2.61, 1 at 2.75, 1 at 2.99", "Nb": "1 at 2.51, 1 at 2.80"}}], "the parts' distances from each other, from an antisite's lattice site": [3.47], "its vibrations' entropy over form 1's, in k": -0.1, "its share of these defects at 300 °C": 0.29}}, {"form": 3, "energy, eV": {"r²SCAN": 0.06, "PBEsol": 0.06, "RPBE": 0.05}, "in r²SCAN": {"parts": [{"part": "Nb on Si's site", "site's depth under the top": 0.7}, {"part": "Si adatom", "height over the top": -0.17, "straight beneath": "no atom", "neighbours": {"Si": "1 at 2.38, 1 at 2.47, 1 at 2.72, 1 at 2.85", "Nb": "1 at 2.61, 1 at 2.71"}}], "the parts' distances from each other, from an antisite's lattice site": [4.93], "its vibrations' entropy over form 1's, in k": -0.4, "its share of these defects at 300 °C": 0.12}}, {"form": 4, "energy, eV": {"r²SCAN": 0.15, "PBEsol": 0.19, "RPBE": 0.08}, "in r²SCAN": {"parts": [{"part": "Nb adatom", "height over the top": 0.13, "straight beneath": "no atom", "neighbours": {"Si": "1 at 2.43, 1 at 2.46, 2 at 2.52", "Nb": "1 at 2.79"}}], "its vibrations' entropy over form 1's, in k": -2.4}}, {"form": 5, "energy, eV": {"r²SCAN": 0.18, "PBEsol": 0.19, "RPBE": 0.14}, "in r²SCAN": {"parts": [{"part": "Nb on Si's site", "site's depth under the top": 0.7}, {"part": "Si adatom", "height over the top": 0.29, "straight beneath": "no atom", "neighbours": {"Si": "1 at 2.44, 1 at 2.60, 1 at 2.66", "Nb": "1 at 2.64, 1 at 2.66"}}], "the parts' distances from each other, from an antisite's lattice site": [2.74]}}, {"form": 6, "energy, eV": {"r²SCAN": 0.18, "PBEsol": 0.31, "RPBE": 0.24}, "in r²SCAN": {"parts": [{"part": "Nb on Si's site", "site's depth under the top": 0.8}, {"part": "Si adatom", "height over the top": -0.34, "straight beneath": "Si, 6.8 down", "neighbours": {"Si": "1 at 2.37, 1 at 2.39, 1 at 2.50", "Nb": "2 at 2.66, 1 at 2.87"}}], "dumbbell": "Si and Nb share Si's site, 2.67 Å apart.", "the parts' distances from each other, from an antisite's lattice site": [1.69], "other atoms far off any site, with that distance": [["Si", 1.75], ["Nb", 1.18]]}}, {"form": 7, "energy, eV": {"r²SCAN": 0.32, "PBEsol": 0.48, "RPBE": 0.32}, "in r²SCAN": {"parts": [{"part": "Nb on Si's site", "site's depth under the top": 0.7}, {"part": "Si adatom", "height over the top": -0.33, "straight beneath": "no atom", "neighbours": {"Si": "1 at 2.37, 1 at 2.44, 1 at 2.62", "Nb": "2 at 2.52, 1 at 2.97"}}], "dumbbell": "Si and Si share Si's site, 2.44 Å apart.", "the parts' distances from each other, from an antisite's lattice site": [1.99], "other atoms far off any site, with that distance": [["Si", 1.34], ["Nb", 0.79]]}}, {"form": 8, "energy, eV": {"r²SCAN": 0.46, "PBEsol": 0.48, "RPBE": 0.38}, "in r²SCAN": {"parts": [{"part": "Nb on Si's site", "site's depth under the top": 0.7}, {"part": "Si adatom", "height over the top": 0.33, "straight beneath": "no atom", "neighbours": {"Si": "1 at 2.44, 1 at 2.58, 1 at 2.62, 1 at 3.18", "Nb": "1 at 2.70, 1 at 2.74"}}], "the parts' distances from each other, from an antisite's lattice site": [2.69]}}, {"form": 9, "energy, eV": {"r²SCAN": 0.6, "PBEsol": 0.69, "RPBE": 0.54}, "in r²SCAN": {"parts": [{"part": "Nb adatom", "height over the top": 0.01, "straight beneath": "Si, 7.1 down", "neighbours": {"Si": "1 at 2.42, 1 at 2.46, 2 at 2.48", "Nb": "1 at 2.88"}}]}}, {"form": 10, "energy, eV": {"r²SCAN": 0.62, "PBEsol": 0.57, "RPBE": 0.51}, "in r²SCAN": {"parts": [{"part": "Nb adatom", "height over the top": -0.35, "straight beneath": "no atom", "neighbours": {"Si": "1 at 2.43, 1 at 2.47, 1 at 2.61, 1 at 2.79", "Nb": "1 at 2.78, 1 at 2.81"}}]}}, {"form": 11, "energy, eV": {"r²SCAN": 0.7, "PBEsol": 0.88, "RPBE": 0.7}, "in r²SCAN": {"parts": [{"part": "Nb adatom", "height over the top": -0.05, "straight beneath": "Si, 7.1 down", "neighbours": {"Si": "1 at 2.46, 2 at 2.48, 1 at 2.55", "Nb": "1 at 2.91"}}], "dumbbell": "Nb and Si share Si's site, 2.47 Å apart.", "other atoms far off any site, with that distance": [["Si", 1.44]]}}, {"form": 12, "energy, eV": {"r²SCAN": 0.71, "PBEsol": 0.75, "RPBE": 0.71}, "in r²SCAN": {"parts": [{"part": "Nb adatom", "height over the top": -0.84, "straight beneath": "no atom", "neighbours": {"Si": "1 at 2.56, 1 at 2.61, 1 at 2.65, 1 at 2.72, 1 at 2.75, 1 at 2.85", "Nb": "1 at 2.68, 1 at 3.18"}}], "dumbbell": "Nb and Si share Si's site, 2.72 Å apart.", "other atoms far off any site, with that distance": [["Si", 1.61], ["Si", 1.26], ["Si", 0.69]]}}, {"form": 13, "energy, eV": {"r²SCAN": 0.74, "PBEsol": 0.64, "RPBE": 0.6}, "in r²SCAN": {"parts": [{"part": "Nb adatom", "height over the top": -0.19, "straight beneath": "no atom", "neighbours": {"Si": "1 at 2.56, 1 at 2.70, 1 at 2.73, 1 at 2.77, 1 at 3.16, 1 at 3.25", "Nb": "1 at 2.63, 1 at 2.80"}}]}}, {"form": 14, "energy, eV": {"r²SCAN": 0.82, "PBEsol": 0.84, "RPBE": 0.73}, "in r²SCAN": {"parts": [{"part": "Nb adatom", "height over the top": 0.24, "straight beneath": "Si, 6.8 down", "neighbours": {"Si": "1 at 2.44, 1 at 2.47, 1 at 2.59, 1 at 2.74", "Nb": "1 at 2.87"}}]}}, {"form": 15, "energy, eV": {"r²SCAN": 0.99, "PBEsol": 0.89, "RPBE": 0.84}, "in r²SCAN": {"parts": [{"part": "Nb on Si's site", "site's depth under the top": 0.8}, {"part": "Si adatom", "height over the top": -0.13, "straight beneath": "no atom", "neighbours": {"Si": "1 at 2.34, 1 at 2.46", "Nb": "1 at 2.56, 1 at 2.74, 1 at 2.79"}}], "the parts' distances from each other, from an antisite's lattice site": [2.48]}}, {"form": 16, "energy, eV": {"r²SCAN": 1.68, "PBEsol": 1.69, "RPBE": 1.49}, "in r²SCAN": {"parts": [{"part": "Nb on Si's site", "site's depth under the top": 0.8}, {"part": "Si adatom", "height over the top": 0.42, "straight beneath": "no atom", "neighbours": {"Si": "1 at 2.44, 1 at 2.52", "Nb": "1 at 2.54"}}], "the parts' distances from each other, from an antisite's lattice site": [3.47]}}], "hops, with energies likewise": [{"hop": 1, "from form": 3, "to form": 5, "moves": ["Si goes 2.41 Å, from off the sites to Si's site", "Si goes 2.3 Å, from Si's site to off the sites"], "saddle, eV": {"r²SCAN": 0.59, "PBEsol": 0.63, "RPBE": 0.53}}, {"hop": 2, "from form": 8, "to form": 7, "moves": ["Si goes 1.48 Å, from Si's site to off the sites"], "saddle, eV": {"r²SCAN": 0.63, "PBEsol": 0.69, "RPBE": 0.6}}, {"hop": 3, "from form": 5, "to form": 7, "moves": ["Si goes 1.94 Å, from Si's site to off the sites", "Si goes 1.04 Å"], "saddle, eV": {"r²SCAN": 0.65, "PBEsol": 0.7, "RPBE": 0.58}}, {"hop": 4, "from form": 12, "to form": 5, "moves": ["Si goes 1.34 Å, from off the sites to Si's site", "Nb goes 1.27 Å, from off the sites to Si's site", "Si goes 1.22 Å"], "saddle, eV": {"r²SCAN": 0.71, "PBEsol": 0.78, "RPBE": 0.7}}, {"hop": 5, "from form": 9, "to form": 11, "moves": ["Si goes 1.23 Å, from Si's site to off the sites"], "saddle, eV": {"r²SCAN": 0.75, "PBEsol": 0.88, "RPBE": 0.71}}, {"hop": 6, "from form": 10, "to form": 13, "moves": ["Nb goes 0.84 Å"], "saddle, eV": {"r²SCAN": 0.78, "PBEsol": 0.69, "RPBE": 0.65}}, {"hop": 7, "from form": 8, "to form": 11, "moves": ["Nb goes 1.66 Å, from Si's site to off the sites", "Si goes 1.28 Å"], "saddle, eV": {"r²SCAN": 0.81, "PBEsol": 1.01, "RPBE": 0.81}}, {"hop": 8, "from form": 4, "to form": 9, "moves": ["Nb goes 1.75 Å"], "saddle, eV": {"r²SCAN": 0.97, "PBEsol": 0.9, "RPBE": 0.82}}, {"hop": 9, "from form": 14, "to form": 13, "moves": ["Nb goes 1.35 Å"], "saddle, eV": {"r²SCAN": 1.02, "PBEsol": 0.94, "RPBE": 0.85}}, {"hop": 10, "from form": 3, "to form": 8, "moves": ["Si goes 2.54 Å, from Si's site to off the sites", "Si goes 2.47 Å, from off the sites to Si's site"], "saddle, eV": {"r²SCAN": 1.0, "PBEsol": 1.01, "RPBE": 0.89}}, {"hop": 11, "from form": 10, "to form": 6, "moves": ["Si goes 2.04 Å, from Si's site to off the sites", "Si goes 1.6 Å, from Si's site to off the sites", "Nb goes 0.9 Å"], "saddle, eV": {"r²SCAN": 1.14, "PBEsol": 1.09, "RPBE": 0.99}}, {"hop": 12, "from form": 5, "to form": 4, "moves": ["Si goes 2.64 Å, from off the sites to Si's site", "Nb goes 2.03 Å, from Si's site to off the sites"], "saddle, eV": {"r²SCAN": 1.34, "PBEsol": 1.44, "RPBE": 1.28}, "r²SCAN Vineyard prefactor from form 1, THz": 0.46}, {"hop": 13, "from form": 5, "to form": 14, "moves": ["Si goes 2.71 Å, from off the sites to Si's site", "Nb goes 2.32 Å, from Si's site to off the sites"], "saddle, eV": {"r²SCAN": 1.39, "PBEsol": 1.55, "RPBE": 1.36}}, {"hop": 14, "from form": 15, "to form": 4, "moves": ["Si goes 2.46 Å, from off the sites to Si's site", "Nb goes 2.34 Å, from Si's site to off the sites"], "saddle, eV": {"r²SCAN": 1.4, "PBEsol": 1.29, "RPBE": 1.2}}, {"hop": 15, "from form": 12, "to form": 14, "moves": ["Nb goes 1.69 Å", "Si goes 1.55 Å, from off the sites to Si's site", "Si goes 1.29 Å, from off the sites to Si's site"], "saddle, eV": {"r²SCAN": 1.5, "PBEsol": 1.62, "RPBE": 1.48}}, {"hop": 16, "from form": 6, "to form": 16, "moves": ["Si goes 3.09 Å", "Si goes 1.83 Å, from off the sites to Si's site", "Nb goes 1.03 Å, from off the sites to Si's site"], "saddle, eV": {"r²SCAN": 1.8, "PBEsol": 1.78, "RPBE": 1.59}, "r²SCAN Vineyard prefactor from form 1, THz": 61.0}, {"hop": 17, "from form": 6, "to form": 9, "moves": ["Nb goes 3.1 Å", "Si goes 2.22 Å, from off the sites to Si's site", "Si goes 1.91 Å, from off the sites to Si's site"], "saddle, eV": {"r²SCAN": 1.87, "PBEsol": 1.89, "RPBE": 1.74}, "r²SCAN Vineyard prefactor from form 1, THz": 2.1}, {"hop": 18, "from form": 4, "to form": 10, "moves": ["Nb goes 3.34 Å", "Si goes 0.61 Å"], "saddle, eV": {"r²SCAN": 1.94, "PBEsol": 1.88, "RPBE": 1.74}, "r²SCAN Vineyard prefactor from form 1, THz": 3.3}, {"hop": 19, "from form": 15, "to form": 16, "moves": ["Si goes 2.49 Å"], "saddle, eV": {"r²SCAN": 2.0, "PBEsol": 1.88, "RPBE": 1.75}, "r²SCAN Vineyard prefactor from form 1, THz": 74.0}], "directions": {"along [010]": {"the hops in one period of r²SCAN's route, each in some orientation and sense": [12, 8, 5, 7, 10, 1], "limiting hop": {"r²SCAN": 12, "PBEsol": 12, "RPBE": 12}, "migration barrier, eV": {"r²SCAN": 1.34, "PBEsol": 1.44, "RPBE": 1.28, "spread": "0.16 eV, or 12% of their mean size"}, "form 1 isn't on this route, whose barrier from its own lowest form is, in eV": {"r²SCAN": 1.29, "PBEsol": 1.38, "RPBE": 1.23}, "each method's limiting saddle over the plain Nb adatom on (10-11), eV": {"r²SCAN": 1.19, "PBEsol": 1.25, "RPBE": 1.2}, "activation energy, with its formation, eV": {"r²SCAN": 2.41, "PBEsol": 2.49, "RPBE": 2.35, "spread": "0.15 eV, or 6% of their mean size"}, "rates": {"r²SCAN unstable mode, i THz": 3.3, "r²SCAN Vineyard prefactor from form 1, in the fixed cell, THz": 0.46, "log10 of the passages over one such saddle each way, per second, over the number of defects in the lowest form": {"100 °C": {"r²SCAN": -6.5, "PBEsol": -7.8, "RPBE": -5.6, "spread": 2.2}, "300 °C": {"r²SCAN": -0.1, "PBEsol": -1.0, "RPBE": 0.4, "spread": 1.4}, "400 °C": {"r²SCAN": 1.6, "PBEsol": 0.9, "RPBE": 2.1, "spread": 1.2}}}, "log10 of the defect's own diffusion coefficient at 300 °C, in cm²/s": {"r²SCAN": -15.0, "PBEsol": -15.8, "RPBE": -14.5}, "log10 of δD, in cm³/s": {"100 °C": {"r²SCAN": -43.7, "PBEsol": -44.9, "RPBE": -42.9, "spread": 2.0}, "300 °C": {"r²SCAN": -32.4, "PBEsol": -33.2, "RPBE": -31.9, "spread": 1.3}, "400 °C": {"r²SCAN": -29.3, "PBEsol": -29.9, "RPBE": -28.8, "spread": 1.1}}, "limiting saddle, in r²SCAN": {"moving atoms": [{"element": "Si", "off the straight line": 0.34, "neighbours": {"Si": "1 at 2.34, 1 at 2.38, 1 at 2.47", "Nb": "1 at 2.47, 1 at 2.59"}, "Bader charge": -0.32}, {"element": "Nb", "off the straight line": 0.07, "neighbours": {"Si": "2 at 2.48, 1 at 2.52, 1 at 2.64", "Nb": "1 at 2.96"}, "Bader charge": 0.82}], "structure": {"elements, in order": "Si21Nb12Si30Nb10", "positions": [[-5.9341, 7.5649, 6.5287], [2.3971, 12.438, 7.0279], [-3.6544, 6.8627, 7.6419], [1.1398, 9.4205, 7.6992], [0.0, 11.6272, 8.3132], [-1.1398, 8.7183, 8.8124], [-3.537, 5.3497, 10.0403], [3.6544, 7.5649, 6.5287], [-2.3972, 12.438, 7.0279], [5.9341, 6.8627, 7.6419], [-3.6545, 9.4205, 7.6992], [2.3971, 3.8452, 8.3132], [-5.9341, 8.7183, 8.8124], [-1.1399, 13.1317, 10.0403], [-1.1398, 7.5649, 6.5287], [0.0, 4.656, 7.0279], [1.1399, 6.8627, 7.6419], [-1.2573, 1.6385, 7.6992], [-2.3971, 3.8452, 8.3132], [3.6544, 8.7183, 8.8124], [1.2573, 5.3497, 10.0403], [-1.1985, 10.177, 6.5], [1.1986, 13.8882, 8.8411], [2.3971, 10.925, 9.4264], [1.1986, 7.9618, 10.0116], [1.1986, 2.395, 6.5], [3.5957, 6.1062, 8.8411], [-2.3972, 10.925, 9.4264], [-3.5957, 7.9618, 10.0116], [3.5957, 10.177, 6.5], [-1.1985, 6.1062, 8.8411], [0.0, 3.143, 9.4264], [5.9928, 7.9618, 10.0116], [-0.0207, 10.239, 10.5433], [1.1736, 12.4561, 11.1545], [-6.0587, 7.2134, 11.1968], [2.4416, 9.3642, 11.7733], [-3.5322, 6.5209, 12.4171], [1.3875, 10.9056, 13.3043], [2.4655, 8.0022, 13.9569], [-3.508, 5.1803, 14.6427], [-3.9405, 9.457, 15.3186], [-4.792, 10.229, 10.4935], [3.5442, 4.639, 11.1667], [3.5489, 7.1517, 11.2377], [-2.3979, 9.4193, 11.8577], [-1.1435, 14.3029, 12.3026], [-3.6258, 10.9528, 13.3962], [-2.3847, 8.1107, 14.0531], [1.0373, 2.6676, 14.7395], [-1.2155, 13.5197, 14.6449], [-1.2307, 1.8279, 15.3975], [4.8004, 10.2348, 10.4898], [-1.2351, 4.6733, 11.1444], [-1.2528, 7.2023, 11.2429], [-0.0347, 1.6505, 11.8099], [1.2219, 6.4917, 12.4351], [-1.1423, 3.2212, 13.4113], [-0.0389, 0.2249, 14.0344], [3.5935, 10.4087, 14.742], [1.2328, 5.157, 14.6743], [1.3723, 9.5708, 15.4471], [0.3499, 11.8088, 15.1931], [-1.1287, 11.6764, 12.5197], [-0.0051, 8.7565, 12.9973], [1.2589, 13.5434, 13.5049], [1.2132, 3.8614, 12.306], [-4.8538, 8.728, 12.9164], [3.6252, 5.7314, 13.5191], [-3.5477, 3.8639, 12.3137], [4.7892, 8.7607, 12.9276], [-1.179, 5.7695, 13.494], [-2.0141, 11.0879, 15.28]]}}}, "across [010]": {"the hops in one period of r²SCAN's route, each in some orientation and sense": [17, 8, 12, 13, 9, 6, 11], "limiting hop": {"r²SCAN": 17, "PBEsol": 18, "RPBE": 17}, "migration barrier, eV": {"r²SCAN": 1.87, "PBEsol": 1.88, "RPBE": 1.74, "spread": "0.14 eV, or 8% of their mean size"}, "form 1 isn't on this route, whose barrier from its own lowest form is, in eV": {"r²SCAN": 1.72, "PBEsol": 1.7, "RPBE": 1.66}, "each method's limiting saddle over the plain Nb adatom on (10-11), eV": {"r²SCAN": 1.72, "PBEsol": 1.69, "RPBE": 1.66}, "activation energy, with its formation, eV": {"r²SCAN": 2.94, "PBEsol": 2.93, "RPBE": 2.81, "spread": "0.13 eV, or 4% of their mean size"}, "rates": {"r²SCAN unstable mode, i THz": 2.7, "r²SCAN Vineyard prefactor from form 1, in the fixed cell, THz": 2.1, "prefactor in a method with another limiting hop or lowest form, from r²SCAN's vibrations of those, as used, THz": {"PBEsol": 3.3}, "log10 of the passages over one such saddle each way, per second, over the number of defects in the lowest form": {"100 °C": {"r²SCAN": -13.0, "PBEsol": -12.9, "RPBE": -11.1, "spread": 1.9}, "300 °C": {"r²SCAN": -4.1, "PBEsol": -4.0, "RPBE": -2.9, "spread": 1.2}, "400 °C": {"r²SCAN": -1.7, "PBEsol": -1.6, "RPBE": -0.7, "spread": 1.0}}}, "log10 of the defect's own diffusion coefficient at 300 °C, in cm²/s": {"r²SCAN": -18.0, "PBEsol": -17.1, "RPBE": -16.0}, "log10 of δD, in cm³/s": {"100 °C": {"r²SCAN": -49.5, "PBEsol": -48.3, "RPBE": -46.6, "spread": 2.9}, "300 °C": {"r²SCAN": -35.4, "PBEsol": -34.5, "RPBE": -33.4, "spread": 2.0}, "400 °C": {"r²SCAN": -31.4, "PBEsol": -30.7, "RPBE": -29.7, "spread": 1.7}}, "limiting saddle, in r²SCAN": {"moving atoms": [{"element": "Nb", "off the straight line": 0.09, "neighbours": {"Si": "1 at 2.53, 1 at 2.59, 1 at 2.74", "Nb": "1 at 2.59, 1 at 3.12"}, "Bader charge": 0.7, "moment": 0.62}, {"element": "Si", "off the straight line": 0.63, "neighbours": {"Si": "1 at 2.38, 1 at 2.47, 1 at 2.62, 1 at 2.66, 1 at 2.96", "Nb": "1 at 2.50, 1 at 2.53, 1 at 2.71"}, "Bader charge": -0.42}, {"element": "Si", "off the straight line": 0.26, "neighbours": {"Si": "1 at 2.36, 1 at 2.38, 1 at 2.45", "Nb": "1 at 2.59, 1 at 2.62"}, "Bader charge": -0.25}], "structure": {"elements, in order": "Si21Nb12Si30Nb10", "positions": [[-5.9341, 7.5649, 6.5287], [2.3971, 12.438, 7.0279], [-3.6544, 6.8627, 7.6419], [1.1398, 9.4205, 7.6992], [0.0, 11.6272, 8.3132], [-1.1398, 8.7183, 8.8124], [-3.537, 5.3497, 10.0403], [3.6544, 7.5649, 6.5287], [-2.3972, 12.438, 7.0279], [5.9341, 6.8627, 7.6419], [-3.6545, 9.4205, 7.6992], [2.3971, 3.8452, 8.3132], [-5.9341, 8.7183, 8.8124], [-1.1399, 13.1317, 10.0403], [-1.1398, 7.5649, 6.5287], [0.0, 4.656, 7.0279], [1.1399, 6.8627, 7.6419], [-1.2573, 1.6385, 7.6992], [-2.3971, 3.8452, 8.3132], [3.6544, 8.7183, 8.8124], [1.2573, 5.3497, 10.0403], [-1.1985, 10.177, 6.5], [1.1986, 13.8882, 8.8411], [2.3971, 10.925, 9.4264], [1.1986, 7.9618, 10.0116], [1.1986, 2.395, 6.5], [3.5957, 6.1062, 8.8411], [-2.3972, 10.925, 9.4264], [-3.5957, 7.9618, 10.0116], [3.5957, 10.177, 6.5], [-1.1985, 6.1062, 8.8411], [0.0, 3.143, 9.4264], [5.9928, 7.9618, 10.0116], [0.0011, 10.223, 10.4934], [1.141, 12.4671, 11.1352], [-6.0366, 7.2106, 11.2264], [2.4364, 9.3824, 11.8284], [-3.5379, 6.5116, 12.4254], [1.1627, 10.9452, 13.221], [2.4414, 8.0129, 14.0787], [-1.3161, 10.4247, 14.7132], [-3.5916, 9.6084, 15.4592], [-4.7962, 10.2272, 10.5112], [3.5479, 4.6428, 11.1577], [3.547, 7.1616, 11.2302], [-2.4228, 9.3922, 11.8526], [-1.1435, 14.2511, 12.4297], [-3.5417, 10.9792, 13.4339], [-2.4508, 7.8873, 14.1747], [1.2003, 2.6498, 14.7285], [-1.1642, 12.9253, 14.6637], [-1.0983, 1.8496, 15.5203], [4.7813, 10.2379, 10.5276], [-1.2586, 4.6389, 11.1315], [-1.2757, 7.2189, 11.1916], [-0.0029, 1.625, 11.839], [1.2792, 6.5165, 12.4012], [-1.1418, 3.2227, 13.51], [0.0421, 0.2253, 14.0197], [3.844, 10.195, 14.6693], [1.2516, 5.1581, 14.6848], [1.0483, 9.565, 15.4032], [-5.0622, 3.9745, 15.221], [-1.1851, 11.6402, 12.2947], [-0.0249, 8.7365, 12.9472], [1.2265, 13.5205, 13.5048], [1.2089, 3.875, 12.3266], [-4.8142, 8.7666, 12.9496], [3.6221, 5.7464, 13.4999], [-3.5749, 3.9047, 12.421], [4.8231, 8.7114, 12.9137], [-1.0974, 5.7856, 13.4117], [-2.5918, 4.7559, 15.257]]}}}}, "for reference, copper's adatom on (111), calculated alike": {"migration barrier, eV": {"r²SCAN": 0.05, "PBEsol": 0.05, "RPBE": 0.05}, "activation energy, with its formation, eV": {"r²SCAN": 0.94, "PBEsol": 0.99, "RPBE": 0.75}}, "doubts": ["Some of these results are doubtful; see the notes after them."], "notes_on_the_results": {"doubts": ["The potential's search left paths untried or unsettled that might be lower.", "On the potential it also had a lower form that was too wide, deep or tangled to be followed.", "The search found other magnetic states, lower by up to 0.02 eV in r²SCAN. Their energies are used, but their structures weren't relaxed again. r²SCAN tends to overstate metals' magnetism.", "In r²SCAN the Si adatom on (10-11) forms for under 0.15 eV, so in equilibrium this face wouldn't stay in this form."]}, "run_times": ["r²SCAN relaxation of the crystal, and its stresses in each functional, in the DFT code (9 atoms): 58 s on 16 vCPUs (AMD EPYC).", "r²SCAN relaxation of the clean face in the DFT code (24 atoms): 16 s on 16 vCPUs (Intel Xeon).", "r²SCAN relaxation, 6 runs (72 to 73 atoms): 26 to 92 s each on 16 vCPUs (AMD EPYC, Intel Xeon).", "r²SCAN single point, with a search for lower electronic states, in the DFT code (72 atoms): 196 s on 16 vCPUs (AMD EPYC).", "PBEsol single point, with a search for lower electronic states, in the DFT code (72 atoms): 184 s on 16 vCPUs (Intel Xeon).", "RPBE single point, with a search for lower electronic states, in the DFT code (72 atoms): 200 s on 16 vCPUs (Intel Xeon).", "r²SCAN vibrations in the DFT code (72 atoms): 1,454 s on 16 vCPUs (Intel Xeon).", "search for forms and paths on a learned potential (73 atoms): 5,541 s on 16 vCPUs (AMD EPYC).", "r²SCAN single points on proposed structures in the DFT code, 2 runs (73 atoms): 76 to 112 s each on 16 vCPUs (AMD EPYC, Intel Xeon).", "r²SCAN single points on proposed structures in the DFT code, 8 runs (73 atoms): 8 to 18 s each on one H100.", "r²SCAN relaxation, 17 runs (73 atoms): 9 to 18 s each on one H100.", "r²SCAN climbing-image elastic band in the DFT code, 7 runs (73 atoms): 422 to 1,425 s each on 16 vCPUs (AMD EPYC, Intel Xeon).", "r²SCAN climbing-image elastic band in the DFT code, 22 runs (73 atoms): 16 to 37 s each on one H100.", "r²SCAN single point, with a search for lower electronic states, in the DFT code, 35 runs (73 atoms): 16 to 30 s each on one H100.", "PBEsol single point, with a search for lower electronic states, in the DFT code, 35 runs (73 atoms): 12 to 23 s each on one H100.", "RPBE single point, with a search for lower electronic states, in the DFT code, 35 runs (73 atoms): 12 to 24 s each on one H100.", "r²SCAN vibrations, for some of the atoms, in the DFT code, 9 runs (73 atoms): 51 to 76 s each on one H100."]}